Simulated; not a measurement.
{"film": "amorphous In–Ga–Zn oxide (In:Ga:Zn = 5:1:6)", "defect": "an oxygen vacancy", "method": "Plane-wave PAW DFT in VASP 6.6.1, with the potentials In_d, Ga_d_GW, Zn, O and H, at 450 eV, in a periodic amorphous cell of about 72 metal atoms, made self-consistent at the one k-point (¼, ¼, ¼). Each run begins with a rough one in PBEsol, which in a charged cell gives a BRMIX warning, as it starts from neutral atoms. Every run is a single point at a structure that r²SCAN relaxed in our DFT code, in a cell that a learned potential had quenched. A defect's structure is a minimum from a search about one site. It needn't be the lowest there, nor its charge the stable one. The cell has one defect for about 100 O, and a uniform background cancels any charge. Its O are matched to the perfect film's by the least movement, which also names any vacant site, and a distance from the defect is from the nearest of that site and its H. r²SCAN and LAK are meta-GGAs, and HSE06 is a screened hybrid. A quadrupole coupling, as NMR sees it, is C_Q = eQV_zz/h, where V_zz is the largest principal value in size of the electric field gradient at the nucleus, with the atoms at rest and no spin. η is that tensor's asymmetry, from 0 to 1, and near 1 the sign of C_Q means little. Q is 2.85783 for ²H, −25.58 for ¹⁷O, 772 for ¹¹⁵In, 107 for ⁷¹Ga and 122 for ⁶⁷Zn, in mb (Pyykkö, Mol. Phys. 116, 1328, 2018), the last good to 8%. The cores are frozen, so their polarisation is left out. The atoms described are any H, any hydroxyl's O, the nearest metal to any H on metal and, where electrons are trapped, the nearby metal or pair of metals whose spheres gain most s electrons in r²SCAN. Beside an H, those must also match the metals that hold the electrons in our DFT code. If that leaves no O or no metal, the most changed one is added, which is that within 4 Å whose 1s level the defect moves most, up or down. In, Ga and Zn count as bonded to O within 2.65, 2.35 and 2.5 Å, and to H within 2.45, 2.2 and 2.25, and H to O within 1.3.", "film's_making": "The film is modelled by 7 cubic, periodic and stoichiometric cells of 162 atoms, with no surface and no hydrogen of their own. A learned potential cooled each from a melt, at 10 K/ps from 1,900 to 700 K, at no pressure. 1 more of this film's cells was dropped for beginning to crystallise. r²SCAN relaxed the cells to zero pressure, though a cube keeps a shear stress of about 1 GPa, and aged them: it put a vacancy (neutral, and +2) or a proton at each O, or a hydride beside each metal atom, relaxed, undid that and relaxed again, and kept any form that was over 0.04 eV lower with no O–O or metal–metal bond. A wider search can still find lower ones. A sputtered or ALD film isn't made so, and its structure may differ.", "known_errors": "Against PySCF's r²SCAN with all electrons in 11 small molecules, the gradients at In, Ga and Zn were on average 10 to 12% too small with the usual potentials, and 2 to 4% with semicore ones, which free the next s and p shells. With either they were about 4% too small at O, and 3% too large at H. In four cells of amorphous InGaZnO₄, semicore potentials raised In's by 10%, Ga's by 9% and Zn's by 4%. No value here is corrected for that. In five defects' cells with the usual potentials, a cutoff of 600 eV or four k-points moved an element's in r²SCAN by under 1% on average. No larger cell was tried, and no second code has repeated a film.", "lab_check": "Against seven measured couplings of Zn, Ga and O in crystalline oxides and hydroxides, r²SCAN's median miss was 20%, which misses our bar of 15%, LAK's 20% and HSE06's 18%. r²SCAN's were 20 to 26% too small at three Ga, 43% at the one Zn, and up to 17% too large at three O. With semicore potentials, which we tried afterwards, its median miss was 18%. We found none at In or H, or in a film.", "series": "Quadrupole couplings: oxygen vacancies in amorphous In–Ga–Zn oxide (In:Ga:Zn = 5:1:6)", "cell": {"name": "cell 5, site 123", "atoms_with_no_defect": "In30 Ga6 Zn36 O90", "side_Å": 12.78, "film's_density_g/cm³": 6.14}, "charge": "+2", "metals_about_the_vacant_site_in_the_perfect_film": "In3Ga", "atoms_within_4_Å_of_the_defect_or_described_below,_by_their_numbers_in_this_cell,_xyz_in_Å": "the vacant site: 0.00 0.00 0.00; In 12: -2.35 0.21 0.29; O 119: 0.00 1.86 1.57; In 21: 1.58 0.55 1.83; O 87: -1.79 -1.50 -0.91; Ga 32: -0.28 -1.64 -1.96; O 158: 1.58 1.95 -1.22; In 6: -0.06 2.81 -0.32; O 149: -1.97 1.98 -0.62; O 138: 2.82 -0.22 0.46; O 85: -1.97 -0.55 2.09; O 150: 0.27 -0.32 -3.06; O 72: 0.64 -2.88 -0.93; Zn 46: 1.81 0.83 -2.76; O 108: 1.05 -0.69 3.45; In 13: -0.73 -1.81 3.16; In 16: -1.24 -3.66 -0.12", "nuclei": [{"nucleus": "¹⁷O of atom 119", "is": "the most changed O within 4 Å", "neighbours_(and_how_many_O_each_metal_has)": "Zn at 1.88 Å (3 O), In at 2.06 Å (4 O), In at 2.12 Å (5 O)", "from_the_defect_Å": 2.43, "in_the_perfect_film": "Zn at 1.82 Å (3 O), In at 2.09 Å (5 O), In at 2.10 Å (5 O)", "moved_from_there_Å": 0.27, "in_the_perfect_film_in_r²SCAN": {"C_Q_MHz": 4.0, "η": 0.79}, "C_Q_MHz": {"r²SCAN": 4.41, "LAK": 4.15, "HSE06": 4.56}, "η": {"r²SCAN": 0.06, "LAK": 0.11, "HSE06": 0.06}}, {"nucleus": "¹¹⁵In of atom 12", "is": "the most changed metal within 4 Å", "neighbours": "O at 1.99, 2.03, 2.07 and 2.16 Å; nearest metal Zn at 3.16 Å", "from_the_defect_Å": 2.38, "in_the_perfect_film": "O at 2.01, 2.07, 2.12, 2.20 and 2.22 Å; nearest metal Ga at 3.01 Å", "moved_from_there_Å": 0.21, "in_the_perfect_film_in_r²SCAN": {"C_Q_MHz": 212, "η": 0.76}, "C_Q_MHz": {"r²SCAN": 286, "LAK": 283, "HSE06": 304}, "η": {"r²SCAN": 0.89, "LAK": 0.89, "HSE06": 0.88}}], "other_atoms_within_4_Å": {"columns": "the atom (and its neighbours), its distance from the defect in Å, C_Q in MHz in the perfect film in r²SCAN, the same here in r²SCAN, LAK and HSE06, and η here in r²SCAN", "rows": ["In 21 (4 O, was 5 O) 2.48 207 -214 -211 -230 0.07", "O 87 (In2GaZn) 2.50 2.72 2.59 2.35 2.78 0.70", "Ga 32 (4 O) 2.57 22.3 -24.4 -24.3 -25.7 0.94", "O 158 (InZn2) 2.79 4.82 4.21 3.83 4.46 0.54", "In 6 (5 O) 2.83 292 257 252 270 0.17", "O 149 (In3) 2.86 4.76 5.36 4.86 5.67 0.49", "O 138 (In3) 2.87 5.24 -5.03 -4.73 -5.26 0.88", "O 85 (In3) 2.92 5.19 6.07 5.59 6.40 0.48", "O 150 (GaZn2) 3.09 5.28 5.34 4.95 5.51 0.47", "O 72 (In2GaZn) 3.09 2.74 3.37 3.13 3.47 0.95", "Zn 46 (4 O) 3.41 18.0 16.9 17.3 17.4 0.01", "O 108 (In3Zn) 3.67 2.18 -2.23 -2.14 -2.28 0.87", "In 13 (6 O, was 5 O) 3.72 284 259 257 271 0.43", "In 16 (5 O) 3.86 -137 -248 -247 -261 0.91"]}, "run_times": ["r²SCAN ground state, with core levels and field gradients, in VASP, 2 runs (161 to 162 atoms): 476 to 504 s each on 16 vCPUs (AMD EPYC, Intel Xeon).", "LAK ground state, with core levels and field gradients, in VASP (161 atoms): 716 s on 16 vCPUs (Intel Xeon).", "HSE06 ground state, with core levels and field gradients, in VASP (161 atoms): 2,032 s on 16 vCPUs (Intel Xeon)."]}